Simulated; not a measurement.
{"formula": "V1.25In0.75O3", "space_group": "C2/c", "property": "random alloy", "of": {"alloy": "(V1-xInx)2O3", "x": 0.375}, "method": {"name": "r²SCAN+U (U = 1 eV on V) on a special quasirandom cell of 60 atoms, at 0 K and without the entropy of mixing; the gap is HSE06's without spin–orbit coupling, from that cell's highest filled level to its lowest empty one", "program": "The DFT code, and icet 4.0 for the arrangement", "known_error": "In our tests on seven magnetic oxides of Ti or V, HSE06's gap was 0.9 to 2.2 eV wider than the measured one."}, "notes": ["The gap is that of one small arrangement, whose outermost levels may lie on a few atoms, so it can differ in a larger cell.", "r²SCAN+U can choose the wrong magnetic order for an end member, or give one to a crystal that really has none.", "The distances are means over each shared site's 6 nearest atoms.", "The formation energy is relative to V's fitted energy, tetragonal In and O₂'s fitted energy.", "Our list of phases has no other structure of this formula, so none was compared."], "structure": {"cell": {"a": 9.023, "b": 5.265, "c": 5.587, "beta": 122.87}, "sites": [[{"V": 0.625, "In": 0.375}, "8f", 0.1029, 0.2501, 0.0618], ["O", "4e", 0, 0.0545, 0.25], ["O", "8f", 0.1503, 0.399, 0.7517]], "relaxed_in": "r²SCAN+U", "starting_structure": "one between the relaxed V2O3 and In2O3, both begun in the structure of V2O3, which is a measured one from the Crystallography Open Database"}, "values": {"band_gap_eV": 2.52, "mixing_energy_meV_per_atom": 48.6, "interaction_parameter_eV_per_shared_site": 0.519, "formation_energy_eV_per_atom": -2.244, "net_spin_moment_μB_per_atom": null, "mean_sizes_of_spin_moments_in_atomic_spheres_μB": {"V": 1.5}, "density_g_per_cm3": 5.89, "volume_Å3_per_atom": 11.15, "volume_above_vegards_law_percent": 0.6, "mean_nearest_neighbour_distances_Å": {"V–O": 2.05, "In–O": 2.17}}, "ground_state": {"method": "r²SCAN+U", "program": "dft", "energy_above_hull_meV_per_atom": 57}, "notes_on_the_results": {"notes": ["Among measured and predicted phases the hull is of V2O3 (C2/c) and In2O3 (Ia-3), and lies 8 meV per atom below the end members in this structure, from which the mixing energy is taken.", "The cell's spins were started in the antiferromagnetic order that was found for V2O3, with its ions' orbitals filled as in the end members. No other start was tried, so a lower state may exist, and a real alloy's spins may be disordered. The mixing energy is taken from each end member's own lowest state, which for In2O3 has no moments.", "The cell's net moment of 0.03 μB per atom doesn't count as a value, since it depends on how this one arrangement shares the atoms between the two directions of spin.", "The structure is the supercell's average, in V2O3's symmetry, and the atoms lie up to 0.18 Å from its sites. A learned potential took the relaxation's first steps, and DFT finished it."]}, "run_times": {"this_property": ["r²SCAN+U single point, 13 runs: from 5 s (10 atoms, 320 k-points, light settings) to 16 s (10 atoms, 108 k-points, spin-polarised) on 4 vCPUs, summing to 2.4 min.", "r²SCAN+U single point, 13 runs (spin-polarised): from 6 s (20 atoms, 200 k-points, light settings) to 5.2 min (60 atoms, 60 k-points) on 16 vCPUs, summing to 7.7 min.", "r²SCAN+U search for the lowest filling of the orbitals, 3 runs (spin-polarised, light settings): from 11 s (20 atoms, 18 k-points) to 63 s (10 atoms, 3×3×3 k-mesh) on 4 vCPUs, summing to 97 s.", "r²SCAN+U relaxation (10 atoms, 432 k-points, spin-polarised, 5 steps): 16 s on 4 vCPUs (Intel Xeon 6975P-C).", "r²SCAN+U relaxation, 5 runs (spin-polarised): from 18 s (20 atoms, 90 k-points, 10 steps) to 5.2 min (60 atoms, 36 k-points, 5 steps) on 16 vCPUs (AMD EPYC), summing to 6.8 min.", "r²SCAN+U single point with band energies, 8 runs (spin-polarised): from 7 s (20 atoms, 200 k-points, bands at 8 k-points) to 8.3 min (60 atoms, 60 k-points, bands at 79 k-points) on 16 vCPUs (AMD EPYC), summing to 22 min.", "The learned potential PET-MAD, first guess at the structure, which DFT may not use (20 atoms): 13 s on 4 vCPUs (AMD EPYC).", "r²SCAN single point, 3 runs: from 12 s (10 atoms, 300 k-points) to 22 s (20 atoms, 60 k-points, spin-polarised) on 4 vCPUs (AMD EPYC), summing to 54 s.", "r²SCAN single point (20 atoms, 150 k-points): 9 s on 16 vCPUs (AMD EPYC).", "r²SCAN relaxation (20 atoms, 36 k-points, 4 steps): 8 s on 16 vCPUs (AMD EPYC).", "r²SCAN relaxation, 2 runs (20 atoms): 10 s (24 k-points, 2 steps) and 20 s (36 k-points, 7 steps) on 4 vCPUs (AMD EPYC).", "r²SCAN single point with band energies (10 atoms, 300 k-points, bands at 136 k-points): 9 s on 16 vCPUs (AMD EPYC).", "r²SCAN single point with band energies (10 atoms, 300 k-points, bands at 34 k-points): 15 s on 4 vCPUs (AMD EPYC).", "The learned potential PET-OMat, relaxations of the shaken end members, with the choice of their supercell (60 atoms): 27 s on 4 vCPUs (Intel Xeon).", "icet and the learned potential PET-OMat, search for a special quasirandom structure, and its relaxation to start DFT from (60 atoms): 38 s on 4 vCPUs (AMD EPYC).", "r²SCAN+U relaxation, unconverged (60 atoms, 36 k-points, spin-polarised, 6 steps): 14 min on 16 vCPUs (AMD EPYC).", "HSE06 single point with band energies (60 atoms, 12 k-points, bands at 1 k-point, spin-polarised): 4.7 min on 32 vCPUs (AMD EPYC).", "Together these used 17 vCPU-hours.", "Its runs, timed or not, include those on its pure end members."]}}